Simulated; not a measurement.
{"formula": "Sc3Zr2TaN6", "space_group": "C2/m", "property": "relaxed structure and formation energy", "method": {"name": "r²SCAN", "program": "dft", "known_error": "On compounds other than oxides and halides in our tests, it missed measured formation enthalpies by 0.06 eV per atom and volumes by 1.6% on average. Its competing phases and elements may have used any of our builds. Put on one zero, their energies agreed within 0.13 meV per atom in nine of ten, but about one magnetic run in fifty ended in another state."}, "notes": ["A learned potential took the relaxation's first steps, and DFT finished it. No distortion of lower symmetry was looked for, except any that an order of spins or orbitals brings, so the crystal may be unstable against one.", "The values with spin–orbit coupling rest on a further run, with no atom moved. All the others leave it out.", "The hull is built from a list of measured and predicted phases of these elements, in the same method. Most of those were relaxed by a learned potential and then loosely by DFT, which in a few left the potential's cell as it was.", "In our tests the cohesive energies of 22 transition metals missed by 0.4 eV per atom on average, and a compound carries its elements' errors in proportion.", "The states at the Fermi level are averaged over about 0.1 eV.", "A label such as Sc1 counts that element's sites, in the structure's order.", "The formation energy is relative to hcp Sc (ferromagnetic in r²SCAN, unlike the real metal; the moments lower that metal by about 40 meV per Sc atom), ω-Zr (lower in r²SCAN than its usual form), bcc Ta and N₂ molecules.", "Our list of phases has no other structure of this formula, so none was compared."], "values": {"formation_energy_eV_per_atom": -1.964, "energy_above_hull_meV_per_atom": 62, "cohesive_energy_eV_per_atom": 6.98, "band_gap_eV": 0.0, "states_at_fermi_level_per_eV_per_atom": 0.27, "unenhanced_sommerfeld_coefficient_mJ_per_K2_per_mol_of_atoms": 0.64, "density_g_per_cm3": 7.07, "volume_Å3_per_atom": 11.39, "magnetic_order": "none", "formation_energy_with_spin_orbit_eV_per_atom": -1.963, "band_gap_with_spin_orbit_eV": 0.0, "states_at_fermi_level_with_spin_orbit_per_eV_per_atom": 0.27, "dimensions_of_bonding": 3, "is_polar": false, "nearest_neighbours_Å": {"Ta–N": 2.21, "Sc–N": 2.24, "Zr–N": 2.26}, "neighbours": {"Sc1": "6 N (4 at 2.24 and 2 at 2.29 Å), 6 Sc (2 at 3.17 and 4 at 3.18 Å), 2 Ta at 3.19 Å and 4 Zr at 3.19 Å [ScN₆ octahedron]", "Sc2": "6 N (4 at 2.24 and 2 at 2.29 Å), 6 Sc (3 at 3.17 and 3 at 3.18 Å), 4 Zr at 3.19 Å and 2 Ta at 3.19 Å [ScN₆ octahedron]", "Zr": "6 N at 2.26 Å, 3 Ta (1 at 3.17 and 2 at 3.18 Å), 3 Zr (2 at 3.17 and 1 at 3.18 Å) and 6 Sc at 3.19 Å [ZrN₆ octahedron]", "Ta": "6 N (4 at 2.21 and 2 at 2.22 Å), 6 Zr (2 at 3.17 and 4 at 3.18 Å) and 6 Sc at 3.19 Å [TaN₆ octahedron]", "N1": "1 Ta at 2.22 Å, 3 Sc (2 at 2.24 and 1 at 2.29 Å) and 2 Zr at 2.26 Å", "N2": "1 Ta at 2.21 Å, 3 Sc (2 at 2.24 and 1 at 2.29 Å) and 2 Zr at 2.26 Å"}, "lowest_mixture_of_other_formulas": [{"formula": "ScZrN2", "space_group": "P4/mmm", "share_of_atoms": 0.667, "formation_energy_eV_per_atom": -2.106, "structure_is_from": "OQMD"}, {"formula": "ScTaN2", "space_group": "P6_3/mmc", "share_of_atoms": 0.333, "formation_energy_eV_per_atom": -1.867, "structure_is_from": "the Materials Project"}], "energy_above_that_mixture_meV_per_atom": 62}, "structure": {"cell": {"a": 5.5, "b": 9.522, "c": 5.534, "beta": 109.4}, "sites": [["Sc", "2a", 0, 0, 0], ["Sc", "4g", 0, 0.3331, 0], ["Zr", "4h", 0, 0.167, 0.5], ["Ta", "2d", 0, 0.5, 0.5], ["N", "4i", 0.2567, 0, 0.749], ["N", "8j", 0.246, 0.3368, 0.7478]], "relaxed_in": "r²SCAN", "before_relaxation": {"source": "a calculated one from the Alexandria database", "space_group": "C2/m", "cell": {"a": 5.529, "b": 9.57, "c": 5.569, "beta": 109.4}, "sites": [["Sc", "2a", 0, 0, 0], ["Sc", "4g", 0, 0.333, 0], ["Zr", "4h", 0, 0.1667, 0.5], ["Ta", "2d", 0, 0.5, 0.5], ["N", "4i", 0.2587, 0, 0.7502], ["N", "8j", 0.2456, 0.3376, 0.749]]}}, "notes_on_the_results": {"notes": ["Through its 6 N, each Sc shares edges with 6 Sc, 4 Zr and 2 Ta, and corners with 4 Zr and 2 Ta. Through its 6 N, Zr shares edges with 6 Sc, 3 Zr and 3 Ta, and corners with 6 Sc. Through its 6 N, Ta shares edges with 6 Sc and 6 Zr, and corners with 6 Sc.", "No lower state came from starting with parallel or opposed spins."]}, "run_times": {"relaxation_and_ground_state": ["The learned potential PET-MAD, first guess at the structure, which DFT may not use (12 atoms): 11 s on 4 vCPUs (AMD EPYC).", "r²SCAN single point, 4 runs (12 atoms): from 15 s (4×4×4 k-mesh, spin-polarised) to 19 s (288 k-points, light settings) on 4 vCPUs (AMD EPYC), summing to 69 s.", "r²SCAN single point, 8 runs: from 10 s (12 atoms, 294 k-points, spin-polarised, light settings) to 22 s (24 atoms, 144 k-points, spin-polarised, light settings) on 16 vCPUs (AMD EPYC), summing to 1.8 min.", "r²SCAN relaxation, 2 runs (12 atoms): 13 s (256 k-points, 5 steps) and 17 s (9×9×9 k-mesh, 4 steps) on 16 vCPUs (AMD EPYC).", "r²SCAN single point with band energies (12 atoms, 288 k-points, bands at 476 k-points): 15 s on 16 vCPUs (Intel Xeon).", "r²SCAN single point with density of states (12 atoms, 135 k-points, 1,080-point k-mesh for the density of states): 10 s on 16 vCPUs (AMD EPYC).", "r²SCAN+SOC single point with density of states (12 atoms, 135 k-points, 1,080-point k-mesh for the density of states): 41 s on 16 vCPUs (AMD EPYC).", "Together these used 59 vCPU-minutes."]}}